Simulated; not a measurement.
{"series": "Capture at the levels of Sb_Si–C_i in silicon", "what_changes": "the charge", "about": "These values are gathered from the members' own records, and the series may have further members that aren't given here. A pair of members is compared in the methods that have both. The methods disagree on it if two put it in opposite orders, each by more than any stated margin, and it's otherwise too close to tell if one is within that margin. Signs are counted likewise. A percentage is null where the mean size is within the margin. Agreement between methods doesn't show that they're right.", "quantities": [{"quantity": "the level above the valence band, in eV", "methods_and_checks": ["DFT, in supercells of 120 to 224 sites, with the screened hybrid HSE06, r²SCAN with 1/ε∞ of exact exchange (DD-r²SCAN), the middle-range hybrid HISS and plain r²SCAN. Each has its own band edges and its own curves, along the line between the two charges' minima. A small v is a vacancy. HSE06's levels passed their lab check, missing 55 measured ones, mostly in Si, Ge and GaN, by 0.13 eV on average (10% of the gap), while HISS's and r²SCAN's failed it. HSE06's differences within a host missed by 0.14 eV, nearly their own mean size, its only three in oxides were about 0.4 eV too shallow, and no gate oxide or silicon nitride was checked."], "members": [{"member": "(+1/0)", "note": "Its own record has further notes.", "HSE06": 0.67, "DD-r²SCAN": 0.59, "HISS": 0.88, "r²SCAN": 0.37}, {"member": "(0/-1)", "note": "It's outside the gap in r²SCAN.", "HSE06": 1.06, "DD-r²SCAN": 1.06, "HISS": 1.37, "r²SCAN": 0.79}], "agreement": {"margin": 0.03, "all methods": {"on_each_member's_sign": {"agree": 2, "disagree": 0}, "on_each_pair's_order": {"agree": 1, "disagree": 0}}, "DD-r²SCAN against HSE06": {"on_each_member's_sign": {"agree": 2, "disagree": 0}, "on_each_pair's_order": {"agree": 1, "disagree": 0}, "mean_difference": -0.04, "mean_absolute_difference_as_percent_of_the_mean_size": 4.6, "mean_absolute_difference_in_changes_between_members_as_percent_of_their_mean_size": 20.5}, "HISS against HSE06": {"on_each_member's_sign": {"agree": 2, "disagree": 0}, "on_each_pair's_order": {"agree": 1, "disagree": 0}, "mean_difference": 0.26, "mean_absolute_difference_as_percent_of_the_mean_size": 30.1, "mean_absolute_difference_in_changes_between_members_as_percent_of_their_mean_size": 25.6}, "r²SCAN against HSE06": {"on_each_member's_sign": {"agree": 2, "disagree": 0}, "on_each_pair's_order": {"agree": 1, "disagree": 0}, "mean_difference": -0.285, "mean_absolute_difference_as_percent_of_the_mean_size": 32.9, "mean_absolute_difference_in_changes_between_members_as_percent_of_their_mean_size": 7.7}}}, {"quantity": "the mean of the two charges' relaxation energies, in eV", "methods_and_checks": ["DFT, in supercells of 120 to 224 sites, with the screened hybrid HSE06, r²SCAN with 1/ε∞ of exact exchange (DD-r²SCAN), the middle-range hybrid HISS and plain r²SCAN. Each has its own band edges and its own curves, along the line between the two charges' minima. A small v is a vacancy. These missed their lab check: 20 in HSE06, mostly in GaN, were too large by 0.17 eV on average (53% of their mean), as an offset and not a factor, though changes within a host were good to 28%."], "members": [{"member": "(+1/0)", "note": "Its own record has further notes.", "HSE06": 0.15, "DD-r²SCAN": 0.14, "HISS": 0.16, "r²SCAN": 0.13}, {"member": "(0/-1)", "HSE06": 0.19, "DD-r²SCAN": 0.18, "HISS": 0.23, "r²SCAN": 0.14}], "agreement": {"margin": 0.03, "all methods": {"on_each_member's_sign": {"agree": 2, "disagree": 0}, "on_each_pair's_order": {"agree": 0, "disagree": 0, "too_close_to_tell": 1}}, "DD-r²SCAN against HSE06": {"on_each_member's_sign": {"agree": 2, "disagree": 0}, "on_each_pair's_order": {"agree": 1, "disagree": 0}, "mean_difference": -0.01, "mean_absolute_difference_as_percent_of_the_mean_size": 5.9, "mean_absolute_difference_in_changes_between_members_as_percent_of_their_mean_size": 0.0}, "HISS against HSE06": {"on_each_member's_sign": {"agree": 2, "disagree": 0}, "on_each_pair's_order": {"agree": 1, "disagree": 0}, "mean_difference": 0.025, "mean_absolute_difference_as_percent_of_the_mean_size": 14.7, "mean_absolute_difference_in_changes_between_members_as_percent_of_their_mean_size": 75.0}, "r²SCAN against HSE06": {"on_each_member's_sign": {"agree": 2, "disagree": 0}, "on_each_pair's_order": {"agree": 0, "disagree": 0, "too_close_to_tell": 1}, "mean_difference": -0.035, "mean_absolute_difference_as_percent_of_the_mean_size": 20.6, "mean_absolute_difference_in_changes_between_members_as_percent_of_their_mean_size": 75.0}}}]}